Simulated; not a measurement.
{"formula": "MgZn(SO4)2", "space_group": "P2_1/c", "property": "band gap", "method": {"name": "HSE06, without phonons or spin–orbit coupling, but for the values that name the coupling", "program": "dft"}, "notes": ["Coordinates of k are in the reciprocal axes of the conventional cell."], "structure": {"cell": {"a": 4.77, "b": 8.606, "c": 8.081, "beta": 124.26}, "sites": [["Mg", "2a", 0, 0, 0], ["Zn", "2d", 0.5, 0, 0.5], ["S", "4e", 0.2817, 0.1784, 0.7535], ["O", "4e", -0.0063, 0.1248, 0.7611], ["O", "4e", 0.2334, 0.1218, 0.5674], ["O", "4e", 0.2898, 0.1473, 0.2461], ["O", "4e", 0.399, 0.6276, 0.5671]], "relaxed_in": "r²SCAN", "starting_structure": "a guess, made by putting other elements into another crystal's structure, and relaxing or resizing it with learned potentials"}, "values": {"band_gap_eV": 6.88, "gap_type": "indirect", "valence_top_at": "zone-boundary point k = (0, 0, 0.5)", "conduction_bottom_at": "Γ", "least_direct_gap_eV": 6.95, "least_direct_gap_at": "Γ", "band_gap_with_spin_orbit_eV": 6.88}, "ground_state": {"method": "r²SCAN", "program": "dft", "energy_above_hull_meV_per_atom": 2, "band_gap_eV": 5.55, "magnetic_order": "none"}, "notes_on_the_results": {"notes": ["Spin–orbit coupling doesn't change the gap in r²SCAN on this structure, and so is taken not to change HSE06's."], "on_the_method": {"known_error": "In our tests on 19 crystals other than halides to which it gave over 6 eV, HSE06 missed the measured gap, mostly an edge of absorption, by 0.65 eV on average, and was usually too narrow."}}, "run_times": {"this_property": ["HSE06 single point with band energies (24 atoms, 24 k-points, bands at 5 k-points): 36 s on 16 vCPUs (AMD EPYC).", "r²SCAN+SOC single point with band energies (24 atoms, 36 k-points, with a search for the band edges over many further k-points): 17 s on 16 vCPUs (AMD EPYC).", "Together these used 14 vCPU-minutes.", "Of these, the runs added for a study of the band edges with spin–orbit coupling (methods run: r²SCAN+SOC) used 4.5 vCPU-minutes.", "A calculation may also rest on runs that weren't added for it."]}}